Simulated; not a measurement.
{"material": "amorphous Ni₅₂Hf₃₅Al₁₃", "family": "amorphous metals", "design": {"base": "Ni", "second": "Hf", "second_percent": 35, "third": "Al", "third_percent": 13, "fourth": null, "fourth_percent": 0}, "nominal_atomic_percent": {"Al": 13.0, "Hf": 35.0, "Ni": 52.0}, "method": "One cell of this glass, which learned potentials quenched from the melt and DFT then relaxed. One cell's values scatter about the glass's. So fast a quench leaves more disorder than a real glass has, and the composition may really crystallise or unmix. VASP then calculated the cells in r²SCAN at one k-point, without spin. A cell counts as relaxed if no force is over 0.15 eV/Å. A learned potential proposes how the ions follow a strain, and directions in which it slides are pinned. That can leave one cell's modulus a fifth too high. The moduli are Voigt's averages, an upper bound. Neighbours are counted within the mean of their solid-angle shells, and their means are over the atoms. The mean bond length is over all those pairs. The check against measurements used each kind of bond's median instead, and not this mean. The formation energy is from the elements' crystals and molecules, whose runs had their own cutoff and k-meshes, with no correction.", "check_against_measurements": {"summary": "Against measurements on amorphous metals, this method's mean error, and its root-mean-square error in a change, were: density 3% high and 9% (31 cases); Young's modulus 9% low and 17% (58 cases, and 2 with no value). Over amorphous materials of all sorts, they were 1% high and 2% for 50 bond lengths, and 1% high and 13% for 53 coordination numbers. No formation energy or thermal conductivity was compared. Magnetisations were compared almost only for alloys rich in Fe, Co and Ni. The spins start parallel, so a dilute alloy can keep a moment here and really be no ferromagnet, as Co₄₅Y₅₅ did, with 0.12 T.", "properties": {"density": {"bar": "missed, with an error in a change of 9%, against a bar of 5.5% and 80% for predicting no change", "least_change_taken_as_resolved": "10%"}, "Young's modulus": {"bar": "missed, with an error in a change of 17% (20% among films), against a bar of 11% and 81% for predicting no change", "least_change_taken_as_resolved": "22%"}}}, "atoms_in_the_cell": {"Al": 14, "Hf": 35, "Ni": 53}, "density_g_per_cm3": 10.791, "youngs_modulus_gpa": null, "mean_coordination": 12.02, "mean_bond_length_angstrom": 2.782, "formation_energy_ev_per_atom": -0.431, "bulk_modulus_gpa": null, "shear_modulus_gpa": null, "failures": [], "structure_from_the_learned_potential": {"cubic_cell_side_angstrom": 11.428, "positions_angstrom": {"Al": [[4.279, 11.298, 7.771], [0.321, 2.744, 5.937], [5.59, 2.307, 8.187], [4.904, 1.914, 11.095], [8.32, 7.675, 10.604], [5.018, 4.558, 0.219], [2.461, 11.129, 1.759], [11.208, 4.903, 0.747], [2.929, 10.321, 5.82], [3.566, 4.901, 3.891], [7.892, 2.358, 3.174], [7.312, 8.356, 5.631], [10.505, 8.092, 2.885], [8.997, 0.102, 2.766]], "Hf": [[1.085, 1.213, 9.542], [9.587, 4.124, 4.63], [3.651, 2.49, 2.212], [6.553, 5.916, 9.428], [1.451, 0.832, 4.134], [9.424, 9.768, 0.665], [2.174, 4.038, 10.54], [6.355, 9.407, 8.295], [10.153, 8.846, 5.608], [7.629, 1.023, 0.357], [3.598, 6.998, 0.271], [10.591, 10.146, 8.319], [0.376, 6.458, 4.877], [7.857, 7.323, 2.136], [8.132, 4.763, 0.443], [6.816, 11.067, 4.594], [3.417, 10.406, 10.397], [4.442, 1.5, 5.27], [1.566, 8.135, 9.063], [9.633, 0.651, 5.543], [6.159, 9.364, 0.024], [5.266, 8.594, 3.188], [11.272, 0.703, 1.164], [0.828, 3.896, 3.209], [8.307, 1.155, 8.555], [7.199, 2.847, 5.931], [10.316, 5.785, 9.519], [2.634, 3.307, 7.623], [3.589, 7.396, 5.54], [0.975, 8.686, 0.775], [6.308, 5.761, 4.823], [8.63, 5.942, 6.916], [3.754, 6.034, 8.253], [10.118, 2.828, 10.556], [1.723, 9.05, 3.683]], "Ni": [[5.659, 3.434, 3.783], [0.115, 3.417, 8.532], [10.066, 0.346, 10.311], [2.647, 4.915, 1.533], [8.24, 10.164, 9.837], [4.754, 7.965, 9.703], [4.506, 4.181, 6.004], [6.442, 0.476, 6.918], [2.524, 3.046, 4.964], [2.14, 1.068, 6.709], [0.711, 10.387, 10.521], [10.61, 1.832, 3.592], [6.309, 3.09, 1.461], [8.683, 8.114, 8.203], [11.097, 4.97, 6.769], [7.702, 4.745, 2.954], [1.112, 6.428, 10.921], [3.183, 7.039, 2.955], [4.574, 3.985, 9.404], [6.209, 6.807, 0.294], [0.905, 6.566, 2.206], [4.831, 11.352, 1.051], [6.862, 3.019, 10.287], [3.727, 8.828, 7.756], [1.858, 10.572, 8.131], [2.187, 5.254, 6.082], [5.193, 9.622, 5.849], [8.509, 9.331, 3.666], [5.768, 7.184, 7.12], [0.988, 2.845, 0.983], [5.977, 0.254, 9.71], [3.557, 9.172, 1.48], [10.17, 7.094, 0.663], [8.852, 6.802, 4.478], [9.547, 3.047, 7.021], [10.599, 8.345, 10.057], [6.93, 10.406, 2.082], [11.002, 1.143, 7.614], [10.039, 5.628, 2.668], [11.03, 10.517, 3.371], [8.328, 10.282, 6.899], [1.405, 8.478, 6.373], [4.042, 10.927, 3.587], [3.53, 1.55, 9.222], [9.788, 3.147, 1.745], [8.43, 4.083, 8.872], [5.367, 5.675, 2.337], [6.26, 4.639, 7.421], [2.609, 1.283, 0.123], [5.866, 1.116, 2.832], [0.46, 10.748, 5.946], [1.294, 5.6, 8.451], [10.992, 7.34, 7.552]]}}, "structure_relaxed_by_dft": {"cubic_cell_side_angstrom": 11.442, "positions_angstrom": {"Al": [[4.202, 11.366, 7.844], [0.279, 2.784, 6.011], [5.564, 2.309, 8.153], [4.972, 1.834, 11.242], [8.33, 7.671, 10.556], [5.027, 4.563, 0.22], [2.342, 11.137, 1.801], [11.252, 4.922, 0.75], [2.869, 10.353, 5.895], [3.615, 4.858, 3.929], [7.971, 2.265, 3.147], [7.233, 8.386, 5.631], [10.511, 8.07, 2.883], [9.108, 11.392, 2.81]], "Hf": [[1.138, 1.176, 9.567], [9.562, 4.146, 4.651], [3.628, 2.497, 2.271], [6.533, 5.933, 9.412], [1.423, 0.843, 4.204], [9.473, 9.759, 0.572], [2.202, 4.045, 10.548], [6.299, 9.443, 8.308], [10.074, 8.885, 5.579], [7.721, 1.008, 0.331], [3.607, 7.045, 0.314], [10.556, 10.17, 8.314], [0.354, 6.47, 4.941], [7.88, 7.252, 2.061], [8.144, 4.695, 0.367], [6.846, 11.166, 4.562], [3.382, 10.411, 10.498], [4.395, 1.493, 5.273], [1.575, 8.161, 9.054], [9.674, 0.692, 5.579], [6.162, 9.415, 0.002], [5.319, 8.743, 3.127], [11.221, 0.759, 1.133], [0.825, 3.931, 3.254], [8.248, 1.145, 8.548], [7.2, 2.774, 5.896], [10.385, 5.792, 9.506], [2.666, 3.308, 7.632], [3.69, 7.444, 5.548], [0.946, 8.694, 0.793], [6.378, 5.724, 4.786], [8.658, 6.01, 6.953], [3.764, 6.031, 8.253], [10.178, 2.825, 10.479], [1.787, 8.99, 3.703]], "Ni": [[5.732, 3.396, 3.792], [0.188, 3.463, 8.54], [10.071, 0.356, 10.277], [2.672, 4.893, 1.542], [8.172, 10.251, 9.843], [4.709, 7.976, 9.692], [4.594, 4.139, 6.074], [6.357, 0.448, 6.902], [2.481, 3.069, 5.029], [2.062, 1.088, 6.757], [0.645, 10.361, 10.525], [10.603, 1.851, 3.576], [6.35, 3.114, 1.469], [8.644, 8.182, 8.188], [11.084, 5.016, 6.807], [7.751, 4.701, 2.894], [1.142, 6.438, 10.909], [3.32, 7.019, 3.013], [4.609, 3.994, 9.413], [6.194, 6.832, 0.243], [0.986, 6.569, 2.226], [4.793, 11.24, 1.171], [6.85, 2.977, 10.282], [3.733, 8.859, 7.735], [1.833, 10.572, 8.194], [2.266, 5.327, 6.1], [5.165, 9.752, 5.788], [8.417, 9.206, 3.624], [5.813, 7.16, 7.144], [1.016, 2.86, 1.008], [5.958, 0.254, 9.713], [3.474, 9.173, 1.517], [10.182, 7.109, 0.649], [8.806, 6.801, 4.47], [9.501, 3.125, 7.076], [10.631, 8.302, 10.016], [7.047, 10.427, 2.037], [10.891, 1.246, 7.756], [10.092, 5.633, 2.687], [11.264, 10.484, 3.169], [8.264, 10.329, 6.87], [1.426, 8.44, 6.359], [3.914, 10.975, 3.636], [3.583, 1.631, 9.35], [9.841, 3.168, 1.704], [8.436, 4.119, 8.954], [5.425, 5.665, 2.331], [6.42, 4.61, 7.407], [2.651, 1.301, 0.184], [5.861, 1.101, 2.782], [0.416, 10.727, 5.989], [1.316, 5.632, 8.44], [10.987, 7.421, 7.542]]}}, "notes_on_the_results": {"why_null": "Values of youngs_modulus_gpa, bulk_modulus_gpa and shear_modulus_gpa that aren't known to be sound are left out."}, "run_times": ["melt and quench on the learned potential PET-MAD-S 1.6, 6 runs (96 to 104 atoms): 3,994 to 4,606 s each on 4 vCPUs (Intel Xeon).", "r²SCAN relaxation in VASP, 6 runs (96 to 104 atoms): 1,181 to 2,527 s each on 16 vCPUs (AMD EPYC, Intel Xeon).", "r²SCAN elastic constants in VASP, 5 runs (96 to 104 atoms): 1,160 to 1,458 s each on 16 vCPUs (AMD EPYC, Intel Xeon).", "r²SCAN elastic constants in VASP, with no result: 1,126 s on 16 vCPUs (AMD EPYC)."]}